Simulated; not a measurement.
{"material": "Al0.83Sc0.17N with Ga on 8.33% of the cation sites, stress-free", "wanted": "its permittivity, stiffness and piezoelectric constants", "series": ["Wurtzites with 4 Ga on cation sites, in a cell of 48 formula units, stress-free: the host changes", "Al0.83Sc0.17N with 4 X on cation sites, in a cell of 48 formula units, stress-free: the element X changes", "Al0.83Sc0.17N with n Ga on cation sites, in a cell of 48 formula units, stress-free: the number n changes"], "method": "Plane-wave PAW DFT in our DFT code, at 0 K, in a neutral periodic cell of 48 formula units, Al36Sc8Ga4N48, with a smooth cutoff centred at 570 eV (510 in HSE06). Structures were searched with the learned potential PET-MAD, and relaxed on the forces of r²SCAN+rVV10. The cations are in one fixed quasi-random arrangement. The cell's a and c are relaxed, and it keeps its hexagonal shape. Values in r²SCAN, PBEsol, LDA and HSE06 are each relaxed again in that functional, on its own lattice. Gaps are between the last filled and the first empty level on four k-points that include Γ, after a search for lower electronic states. Optical permittivities and Born charges are by perturbation theory, on k-points that our DFT code refines. The ions' harmonic response, the stiffness and the Berry phases are by finite differences on the k-point (¼, ¼, ¼), and in HSE06 on those four points.", "definitions": "Permittivities are relative and at fixed strain, stiffnesses are at fixed field, and piezoelectric constants are the proper ones. All are those of one domain, with no part from moving walls, hopping defects or a change of phase. Axis 3 is c, from a cation to the anion that it bonds along c, and the tensors are averaged about it. d33f = e33/C33 and e31f = e31 − e33·C13/C33 are a clamped film's, kt² = e33²/(e33² + ε₀·ε33·C33), and the sound speed is the longitudinal one at open circuit. The effective polar frequency is that at which one vibration with all the Born charges' strength would give the ions' part of the permittivity. The shifts are means along axis 3, for a field or a strain along it, and linearity is tested only there. Coordinations are Hoppe's effective ones.", "known_errors": ["Mean errors of r²SCAN+rVV10 against measurements at room temperature, with marks that were set beforehand: undoped wurtzites' stiffness, 5% on 15 values (mark 10%); undoped wurtzites' piezoelectric constants, 17% on 6 values (mark 20%); undoped wurtzites' static permittivity, 8% on 5 values (mark 15%); AlScN's stiffness, 5% on 14 values (mark 10%) and 8% on 6 changes with doping (mark 50%); AlScN's piezoelectric constants e, 10% on 11 values (mark 20%) and 22% on 2 changes with doping (mark 50%); AlScN's piezoelectric constants d, 13% on 7 values (mark 30%); d33 in wurtzite alloys other than AlScN, 57% on 4 values (mark 30%), which misses; their gain in d33, 37% on 6 changes with doping (mark 50%); AlN alloys' coupling, 36% on 7 values (mark 30%) and 65% on 2 changes with doping (mark 50%), which misses; AlN alloys' sound speed, 6% on 5 values (mark 7%) and 20% on 3 changes with doping (mark 50%); AlN alloys' static permittivity, 19% on 8 values (mark 20%); wurtzites' optical permittivity, 12% on 11 values (mark 10%) and 37% on 5 changes with doping (mark 50%), which misses.", "For AlN and its alloys alone, the sizes were off by these amounts: static permittivity −35 to +15% (9 values); constants e −13 to +24% (14 values); constants d −22 to +28% (9 values); coupling −4 to +94% (7 values); stiffness −16 to +14% (19 values); optical permittivity −6 to −3% (3 values).", "Most alloys' measured values are films' or resonators', and laboratories differ by up to about half, so that error may not all be the method's. Strained films, GaN's piezoelectric constants and hosts other than AlN, GaN and ZnO weren't checked against measurements.", "Against denser k-meshes, in three alloys, the semilocal permittivities, stiffnesses and e33 moved by 0.2% at most, and the shears' e by under 2%.", "In 8 polar cells VASP, along our DFT code's patterns of shifts, differed on average by 12.6% in the ions' part of ε33, 1.2% in e33 and 0.3% in C33.", "In 12 nitride alloys, the standard deviation between two or three quasi-random arrangements was 0 to 8% in e33, 1 to 12% in d33f and 0 to 5% in ε33."], "phases": {"wurtzite": {"static_permittivity_33": {"r²SCAN+rVV10": 10.96, "r²SCAN": 10.99, "PBEsol": 11.67, "LDA": 11.41, "HSE06": 10.87}, "static_permittivity_11": {"r²SCAN+rVV10": 8.77, "r²SCAN": 8.8, "PBEsol": 9.31, "LDA": 9.1, "HSE06": 8.64}, "optical_permittivity_33": {"r²SCAN+rVV10": 4.89, "r²SCAN": 4.88, "PBEsol": 5.34, "LDA": 5.25, "HSE06": 4.71}, "optical_permittivity_11": {"r²SCAN+rVV10": 4.69, "r²SCAN": 4.67, "PBEsol": 5.09, "LDA": 5.01, "HSE06": 4.52}, "e33_C_per_m2": {"r²SCAN+rVV10": 1.87, "r²SCAN": 1.8, "PBEsol": 1.94, "LDA": 2.03, "HSE06": 1.88}, "e31_C_per_m2": {"r²SCAN+rVV10": -0.67, "r²SCAN": -0.64, "PBEsol": -0.69, "LDA": -0.72, "HSE06": -0.66}, "e15_C_per_m2": {"r²SCAN+rVV10": -0.29, "r²SCAN": -0.28, "PBEsol": -0.31, "LDA": -0.33, "HSE06": -0.29}, "d33_pm_per_V": {"r²SCAN+rVV10": 9.6, "r²SCAN": 9.1, "PBEsol": 11.2, "LDA": 11.5, "HSE06": 9.7}, "d31_pm_per_V": {"r²SCAN+rVV10": -3.7, "r²SCAN": -3.5, "PBEsol": -4.4, "LDA": -4.5, "HSE06": -3.8}, "d15_pm_per_V": {"r²SCAN+rVV10": -2.8, "r²SCAN": -2.6, "PBEsol": -3.2, "LDA": -3.2, "HSE06": -2.7}, "d33f_pm_per_V": {"r²SCAN+rVV10": 6.4, "r²SCAN": 6.16, "PBEsol": 7.23, "LDA": 7.31, "HSE06": 6.5}, "e31f_C_per_m2": {"r²SCAN+rVV10": -1.46, "r²SCAN": -1.38, "PBEsol": -1.57, "LDA": -1.67, "HSE06": -1.46}, "thickness_coupling_kt2_percent": {"r²SCAN+rVV10": 11.0, "r²SCAN": 10.2, "PBEsol": 11.9, "LDA": 12.8, "HSE06": 11.3}, "C33_GPa": {"r²SCAN+rVV10": 292, "r²SCAN": 293, "PBEsol": 268, "LDA": 278, "HSE06": 290}, "C11_GPa": {"r²SCAN+rVV10": 348, "r²SCAN": 347, "PBEsol": 326, "LDA": 342, "HSE06": 350}, "C12_GPa": {"r²SCAN+rVV10": 146, "r²SCAN": 143, "PBEsol": 142, "LDA": 151, "HSE06": 145}, "C13_GPa": {"r²SCAN+rVV10": 124, "r²SCAN": 121, "PBEsol": 122, "LDA": 130, "HSE06": 124}, "C44_GPa": {"r²SCAN+rVV10": 107, "r²SCAN": 107, "PBEsol": 98, "LDA": 102, "HSE06": 108}, "sound_speed_along_c_km_per_s": {"r²SCAN+rVV10": 9.57, "r²SCAN": 9.57, "PBEsol": 9.24, "LDA": 9.35, "HSE06": 9.56}, "gap_eV": {"r²SCAN+rVV10": 4.26, "r²SCAN": 4.28, "PBEsol": 3.69, "LDA": 3.75, "HSE06": 5.09}, "lattice_constants_A": {"r²SCAN+rVV10": [3.184, 5.023], "r²SCAN": [3.188, 5.032], "PBEsol": [3.191, 5.024], "LDA": [3.166, 4.98], "HSE06": [3.186, 5.02]}, "what_explains_them_in_r²SCAN+rVV10": {"c_over_a": 1.577, "mean_u": 0.386, "least_and_most_buckling_of_a_column_A": [0.36, 0.64], "volume_per_cation_site_A3": 22.05, "density_g_per_cm3": 3.58, "by_element": {"Al": {"coordination": 4.0, "bond_A": 1.898, "bader_charge_e": 2.5, "born_charge_11_33_e": [2.59, 2.72], "shift_against_N_pm_per_MV_per_cm": 0.23, "shift_against_N_pm_per_percent_of_strain": 0.92}, "Ga": {"coordination": 4.0, "bond_A": 1.951, "bader_charge_e": 1.64, "born_charge_11_33_e": [2.58, 2.75], "shift_against_N_pm_per_MV_per_cm": 0.26, "shift_against_N_pm_per_percent_of_strain": 0.94}, "Sc": {"coordination": 4.0, "bond_A": 2.064, "bader_charge_e": 1.89, "born_charge_11_33_e": [2.98, 3.24], "shift_against_N_pm_per_MV_per_cm": 0.39, "shift_against_N_pm_per_percent_of_strain": 2.37}, "N": {"coordination": 3.9, "bond_A": 1.92, "bader_charge_e": -2.32, "born_charge_11_33_e": [-2.65, -2.81]}}, "largest_shear_stress_that_the_held_shape_leaves_GPa": 0.2, "effective_polar_frequency_11_33_per_cm": [632, 549], "ions'_part_of_the_permittivity_33": {"linear": 6.06, "between fields of ±1 MV/cm": 6.06}, "with_the_ions_clamped": {"e33_C_per_m2": -0.54, "C33_GPa": 415}, "ions'_part_of_e33_C_per_m2": {"linear": 2.41, "between strains of ±0.5%": 2.41}}}}, "changes": {"from": "AlN with Sc on 16.7% of the cation sites, stress-free", "the wurtzite phase's static permittivity along c": {"r²SCAN+rVV10": 0.04, "r²SCAN": 0.05, "PBEsol": 0.01, "LDA": 0.0, "HSE06": 0.01, "methods_agree_on_the_sign": "too close to tell"}, "the wurtzite phase's e33, in C/m²": {"r²SCAN+rVV10": -0.12, "r²SCAN": -0.12, "PBEsol": -0.14, "LDA": -0.15, "HSE06": -0.13, "methods_agree_on_the_sign": "yes"}, "the wurtzite phase's d33 with its plane clamped, in pm/V": {"r²SCAN+rVV10": -0.58, "r²SCAN": -0.55, "PBEsol": -0.76, "LDA": -0.79, "HSE06": -0.61, "methods_agree_on_the_sign": "yes"}, "the wurtzite phase's thickness coupling kt², in %": {"r²SCAN+rVV10": -1.6, "r²SCAN": -1.6, "PBEsol": -1.9, "LDA": -2.1, "HSE06": -1.6, "methods_agree_on_the_sign": "yes"}, "the wurtzite phase's C33, in GPa": {"r²SCAN+rVV10": 7, "r²SCAN": 6, "PBEsol": 8, "LDA": 9, "HSE06": 7, "methods_agree_on_the_sign": "yes"}}, "r²SCAN+rVV10_structure_of_the_wurtzite_phase": {"cell_A": [[9.553, 0.0, 0.0], [0.0, 11.031, 0.0], [0.0, 0.0, 10.045]], "fractional_positions": {"Al": "0.0023 0.0006 0.0006; 0.1646 0.2472 0.0007; 0.9991 0.1631 0.2505; 0.1625 0.4095 0.2498; 0.9954 0.0002 0.5009; 0.1606 0.2491 0.4995; 0.9987 0.1650 0.7502; 0.0059 0.5028 0.9991; 0.1615 0.7536 0.0003; 0.1603 0.9218 0.2489; 0.9963 0.4989 0.5037; 0.1590 0.7550 0.5025; 0.9976 0.6689 0.7502; 0.1615 0.9206 0.7529; 0.3296 0.9997 0.0023; 0.4990 0.2495 0.0035; 0.3309 0.1702 0.2479; 0.5024 0.4057 0.2533; 0.5038 0.2452 0.4983; 0.3317 0.1615 0.7524; 0.3308 0.4940 0.0109; 0.4980 0.7528 0.9988; 0.5029 0.9231 0.2520; 0.5067 0.7538 0.5044; 0.4995 0.9190 0.7498; 0.8348 0.2486 0.9989; 0.6683 0.1624 0.2533; 0.6723 0.9988 0.5027; 0.8338 0.2489 0.5020; 0.6680 0.1651 0.7477; 0.8409 0.7512 0.9975; 0.8370 0.9201 0.2526; 0.6735 0.5006 0.5045; 0.8343 0.7506 0.5048; 0.6730 0.6723 0.7511; 0.8387 0.9161 0.7486", "Ga": "0.1631 0.4112 0.7531; 0.0021 0.6710 0.2528; 0.8372 0.4167 0.7533; 0.6642 0.5002 0.9990", "Sc": "0.3314 0.0010 0.4922; 0.5024 0.4101 0.7459; 0.3300 0.6714 0.2395; 0.3303 0.4971 0.4846; 0.3306 0.6699 0.7487; 0.6683 0.0002 0.9930; 0.8369 0.4136 0.2446; 0.6684 0.6716 0.2461", "N": "0.9988 0.0029 0.1900; 0.1620 0.2463 0.1898; 0.9971 0.1641 0.4413; 0.1462 0.4087 0.4369; 0.9990 0.0027 0.6905; 0.1652 0.2425 0.6907; 0.9997 0.1657 0.9399; 0.1670 0.4131 0.9483; 0.0152 0.5063 0.1854; 0.1563 0.7641 0.1859; 0.9982 0.6648 0.4480; 0.1497 0.9141 0.4363; 0.0019 0.5040 0.6928; 0.1516 0.7601 0.6911; 0.0022 0.6655 0.9390; 0.1658 0.9187 0.9430; 0.3316 0.0030 0.1982; 0.5024 0.2427 0.1931; 0.3310 0.1823 0.4357; 0.5184 0.4086 0.4447; 0.3299 0.9972 0.6991; 0.4986 0.2308 0.6856; 0.3326 0.1661 0.9444; 0.4925 0.4141 0.9520; 0.3335 0.4824 0.2048; 0.5004 0.7677 0.1838; 0.3327 0.6840 0.4523; 0.5150 0.9142 0.4406; 0.3249 0.4948 0.6883; 0.5134 0.7574 0.6926; 0.3302 0.6625 0.9640; 0.4858 0.9131 0.9374; 0.6695 0.0000 0.1998; 0.8331 0.2349 0.1873; 0.6702 0.1634 0.4438; 0.8341 0.4150 0.4522; 0.6705 0.9989 0.6976; 0.8339 0.2468 0.6917; 0.6659 0.1810 0.9353; 0.8402 0.4163 0.9513; 0.6540 0.4942 0.1910; 0.8441 0.7609 0.1850; 0.6692 0.6662 0.4529; 0.8343 0.9150 0.4441; 0.6767 0.5096 0.6934; 0.8361 0.7524 0.6934; 0.6683 0.6730 0.9439; 0.8486 0.9118 0.9358"}}, "run_times": ["one phase's search with PET-MAD, and its r²SCAN+rVV10 relaxations in our DFT code, 2 runs (96 atoms): 106 to 153 s each on 8 vCPUs (AMD EPYC).", "r²SCAN+rVV10 relaxations and responses to fields and strains, for 1 phase, in our DFT code (96 atoms): 694 s on 16 vCPUs (AMD EPYC).", "the phases relaxed again in r²SCAN, in our DFT code, with steps from PET-MAD (96 atoms): 61 s on 8 vCPUs (AMD EPYC).", "r²SCAN relaxations and responses to fields and strains, for 1 phase, in our DFT code (96 atoms): 418 s on 16 vCPUs (AMD EPYC).", "the phases relaxed again in PBEsol, in our DFT code, with steps from PET-MAD (96 atoms): 50 s on 8 vCPUs (AMD EPYC).", "PBEsol relaxations and responses to fields and strains, for 1 phase, in our DFT code (96 atoms): 270 s on 16 vCPUs (AMD EPYC).", "the phases relaxed again in LDA, in our DFT code, with steps from PET-MAD (96 atoms): 47 s on 8 vCPUs (AMD EPYC).", "LDA relaxations and responses to fields and strains, for 1 phase, in our DFT code (96 atoms): 321 s on 16 vCPUs (AMD EPYC).", "HSE06 relaxations and responses to fields and strains, for 1 phase, in our DFT code (96 atoms): 113 s on one H200."]}